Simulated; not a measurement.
{"formula": "Mg4Cu3Ag", "space_group": "P4/mmm", "property": "relaxed structure and formation energy", "method": {"name": "r²SCAN", "program": "dft", "known_error": "On alloys and other crystals with few anions or none in our tests, it missed measured formation enthalpies by 0.05 eV per atom and volumes by 1.5% on average. Its competing phases and elements may have used any of our builds. Put on one zero, their energies agreed within 0.13 meV per atom in nine of ten, but about one magnetic run in fifty ended in another state."}, "notes": ["A learned potential took the relaxation's first steps, and DFT finished it. No distortion of lower symmetry was looked for, except any that an order of spins or orbitals brings, so the crystal may be unstable against one.", "The hull is built from a list of measured and predicted phases of these elements, in the same method. Most of those were relaxed by a learned potential and then loosely by DFT, which in a few left the potential's cell as it was.", "In our tests the cohesive energies of 22 transition metals missed by 0.4 eV per atom on average, and a compound carries its elements' errors in proportion.", "The states at the Fermi level are averaged over about 0.1 eV.", "A label such as Cu1 counts that element's sites, in the structure's order.", "The formation energy is relative to hcp Mg, fcc Cu and fcc Ag.", "Our list of phases has no other structure of this formula, so none was compared."], "structure": {"cell": {"a": 4.439, "c": 6.463}, "sites": [["Mg", "4i", 0, 0.5, 0.2407], ["Cu", "1a", 0, 0, 0], ["Cu", "1b", 0, 0, 0.5], ["Cu", "1c", 0.5, 0.5, 0], ["Ag", "1d", 0.5, 0.5, 0.5]], "relaxed_in": "r²SCAN", "before_relaxation": {"source": "a calculated one from the Alexandria database", "space_group": "P4/mmm", "cell": {"a": 4.493, "c": 6.492}, "sites": [["Mg", "4i", 0, 0.5, 0.2415], ["Cu", "1a", 0, 0, 0], ["Cu", "1b", 0, 0, 0.5], ["Cu", "1c", 0.5, 0.5, 0], ["Ag", "1d", 0.5, 0.5, 0.5]]}}, "values": {"formation_energy_eV_per_atom": -0.087, "energy_above_hull_meV_per_atom": 49, "cohesive_energy_eV_per_atom": 2.76, "band_gap_eV": 0.0, "states_at_fermi_level_per_eV_per_atom": 0.29, "unenhanced_sommerfeld_coefficient_mJ_per_K2_per_mol_of_atoms": 0.68, "density_g_per_cm3": 5.16, "volume_Å3_per_atom": 15.92, "magnetic_order": "none", "dimensions_of_bonding": 3, "is_polar": false, "nearest_neighbours_Å": {"Mg–Cu": 2.71, "Mg–Ag": 2.78}, "neighbours": {"Mg": "6 Cu (4 at 2.71 and 2 at 2.78 Å), 2 Ag at 2.78 Å and 5 Mg (1 at 3.11 and 4 at 3.14 Å)", "Cu1": "8 Mg at 2.71 Å and 6 Cu (4 at 3.14 and 2 at 3.23 Å)", "Cu2": "8 Mg at 2.78 Å, 4 Ag at 3.14 Å and 2 Cu at 3.23 Å", "Cu3": "8 Mg at 2.71 Å, 4 Cu at 3.14 Å and 2 Ag at 3.23 Å", "Ag": "8 Mg at 2.78 Å and 6 Cu (4 at 3.14 and 2 at 3.23 Å)"}, "lowest_mixture_of_other_formulas": [{"formula": "MgCu2", "space_group": "Fd-3m", "share_of_atoms": 0.375, "formation_energy_eV_per_atom": -0.126, "structure_is_from": "the Materials Project"}, {"formula": "Mg2Cu", "space_group": "Fddd", "share_of_atoms": 0.375, "formation_energy_eV_per_atom": -0.095, "structure_is_from": "the Materials Project"}, {"formula": "MgAg", "space_group": "Pm-3m", "share_of_atoms": 0.25, "formation_energy_eV_per_atom": -0.211, "structure_is_from": "the Materials Project"}], "energy_above_that_mixture_meV_per_atom": 49}, "notes_on_the_results": {"notes": ["No lower state came from starting with parallel spins."]}, "run_times": {"relaxation_and_ground_state": ["The learned potential PET-MAD, first guess at the structure, which DFT may not use (8 atoms): 10 s on 4 vCPUs (Intel Xeon).", "r²SCAN single point, 5 runs (8 atoms): from 8 s (256 k-points, light settings) to 17 s (256 k-points, spin-polarised, light settings) on 4 vCPUs (Intel Xeon), summing to 66 s.", "r²SCAN relaxation (8 atoms, 294 k-points, 7 steps): 31 s on 4 vCPUs (Intel Xeon).", "r²SCAN relaxation (8 atoms, 640 k-points, 4 steps): 9 s on 16 vCPUs (Intel Xeon).", "r²SCAN single point with band energies (8 atoms, 384 k-points, bands at 179 k-points): 19 s on 4 vCPUs (Intel Xeon).", "Together these used 11 vCPU-minutes."]}}